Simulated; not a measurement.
{"title": "Selective deposition: AlMe₂(OiPr) [isopropoxodimethylaluminium] on a layer of the inhibitor Hacac [acetylacetone (enol)] on amorphous Al₂O₃ with 7.2 OH per nm²", "layer": {"each_molecule_binds_by": "Hacac + OH* → C₅H₇O₂* + H₂O", "molecules_in_the_full_cell": 4, "molecules_per_nm2": 3.6, "note": "The layer is taken as given here, whether or not it would form and last at a process's temperature."}, "notation": "A star marks what is bound to the surface, and an inhibitor's group is written as its formula in square brackets.", "series": [{"series": "Selective deposition: AlMe₂(OiPr) [isopropoxodimethylaluminium] on a layer of Hacac [acetylacetone (enol)] on each surface", "what_changes": "the surface"}, {"series": "Selective deposition: each precursor on a layer of Hacac [acetylacetone (enol)] on amorphous Al₂O₃ with 7.2 OH per nm²", "what_changes": "the precursor"}, {"series": "Selective deposition: AlMe₂(OiPr) [isopropoxodimethylaluminium] on a layer of each inhibitor on amorphous Al₂O₃ with 7.2 OH per nm²", "what_changes": "the inhibitor"}], "method": {"slab": "The slab was cut from a glass that the learned potential PET-MAD-S 1.6 quenched from the melt, and that r²SCAN+rVV10 relaxed to zero stress. Its lower part is held, and carries three split water molecules. That potential placed the water, and annealed the slab, and r²SCAN+rVV10 then chose among several forms. Learned potentials proposed the layer's packing. For this record DFT relaxed all but the 52 held atoms of the slab's 159 (Al₃₆C₂₀H₃₈O₆₅), in a periodic cell of 10.36 by 10.70 Å at 90° (1.11 nm²) that is 32.5 Å high. Those atoms and that height are the full layer's.", "dft": "Plane-wave PAW DFT, with a cutoff of 540 eV (around which the plane waves fade out), the Γ point alone, Gaussian smearing of 0.01 eV and a dipole correction. Each gas is one molecule in a box, at the same cutoff. Structures were converged on r²SCAN+rVV10's own forces, to 0.05 eV/Å, or at worst 0.1, unless a doubt says otherwise, by our optimiser, in which a learned potential only chooses the next point. Each energy is then a single point with a search for lower electronic states, magnetic ones included. The values in HSE06-D3(BJ), optB88-vdW, rev-vdW-DF2 and ωB97M-V are such single points on r²SCAN+rVV10's structures, and not those methods' own minima or saddles.", "search": "The structures were proposed by the potential PET-MAD (PET-MAD-S 1.6, learned from r²SCAN without spin), with D3(BJ) added. For binding, the whole precursor was dropped on the layer from up to 32 starts, and the lowest were briefly annealed with the layer. A reaction's own start counts as bound too, unless the potential's way in to it has a hump that would hinder it. A lower start behind such a hump is noted, or listed as a reaction if it binds by over 1.8 eV. Each search's energies count from the lowest, in DFT, of a few forms of the layer alone, among them any lower one that it had itself made. These reactions were searched, unless a note says otherwise: the sort that is fastest on the clean face and up to two others, at the roomiest places that the layer leaves, and the likeliest of a few sorts of attack on the inhibitor. For each, the precursor was lowered into the layer from up to 32 starts, held with its bonds half made, and annealed. The lowest structures were climbed to saddles, or scanned along those bonds. Where the top was low, the precursor was also drawn back out by stages, to look for a higher point on its way in. DFT then converged the best path's top and its products, but didn't follow the path between them. A saddle has a negative curvature in DFT along the reacting bonds, and may have soft unstable motions besides. Where none was reached, the top is a structure that springs held, without the springs' energy, which can lie above or below the true saddle. Where the way in has a top too, the values are for the one whose free energy at 500 K is estimated to be higher, and each rate takes whichever is higher by its own method and temperature. A second learned potential also annealed some of the best structures, and its structure is used where DFT found that clearly lower. A lower pose or path, or another reaction altogether, may exist.", "states": "All of these are r²SCAN+rVV10's, unless a key names another method. An atom's number is its place in the cell, and a bonded neighbour is any atom within about 1.3 times the sum of the covalent radii, which at a saddle can be a mere contact. Energies count from the surface before the step, with any arriving gas far away. A slab's gap and edges are those of the whole thin slab at its k-points, surface states and underside included, so they aren't the material's own. The dipole is the whole cell's, and is positive where its positive end is on top. The room above a site is the mean distance to the inhibitors' nearest heavy atom from points 1.5, 3 and 4.5 Å above it, each counted up to 6 Å. Positions are those of the precursor and the atoms that hold it, with the vacuum along +z.", "rates": "Rates are by transition-state theory, from each named method's energies on r²SCAN+rVV10's structures, with a value for each temperature. The spread is the range of the methods' logarithms. rev-vdW-DF2 and optB88-vdW are close kin, so their agreement shows little. Gases are ideal, with their translation, rigid rotation, symmetry number and spin. Calculated vibrations are r²SCAN+rVV10's harmonic ones, of the whole molecule and of the surface's light atoms that it engages. A small imaginary one counts as real, and any under 50 cm⁻¹ is raised to that. Estimated vibrations come from a rule of ours, which turns a gas's rigid motions into soft vibrations and is fitted to calculated ones, so their prefactors are only typical ones. On 919 calculated states, most of them outside that fit, it misses the free energy's thermal part by 12% on average (about 13-fold in a rate at 280 °C), and by far more with bulky ligands, so it's shifted to match a like calculated state where there is one. For a bulky precursor that is bonded or reacting on an insulator's layer, that shift instead comes from fits of ours to how tightly its structure is held, made on about 4,000 calculated states. With each face left out in turn, they miss those states' thermal part by 5% on average (about threefold in a rate at 250 °C). They're less sure in the most crowded states, and at a top that is no saddle. Every site is taken to cover 0.2 nm², to match the calculated one, to ignore its neighbours and to trap each molecule that strikes it while it's empty. Desorption follows from that by detailed balance. “At once” marks a constant over kT/h, about 10¹³ s⁻¹, where this theory fails and no spread is given. A reaction's rate is how fast an unreacted site is converted for good, if that were its only reaction. A product can fall back until its by-product leaves, or until a further step uses it up, which is assumed to take a second. Only the time that a site spends unreacted is counted, so a rate can exceed that step's. The rate includes the wait for a molecule, so it can't exceed the collisions, and methods that all reach that limit may still differ on the barrier. Tunnelling, other conformers and a weakly bound molecule's free gliding are left out, so the spread isn't the whole error. These are single steps on an ideal face, and not rates of growth."}, "known_errors": ["This method's transition states missed our check against measurements: r²SCAN+rVV10 put 18 of 19, mostly of small molecules on silicon and metals, lower against the gas than experiments do, and was off by 0.38 eV on average (76% of their mean size, or 3.7 decades in a rate at 250 °C), and rev-vdW-DF2 by 0.30 eV (59%). A second check judged r²SCAN+rVV10's mean errors by pass marks that we fixed beforehand. Its measurements are mostly of small molecules, and its desorptions mostly of weakly bound ones, near 200 K. The 55 free-energy barriers to desorption from metals were 22% off, mostly too high, which passes, but is no better than guessing one value for all (rev-vdW-DF2 was 30% off, mostly too low, and misses). Without Au and Ag r²SCAN+rVV10's error is 32%, which would miss. The 31 on bare oxides and graphite were 18% off, which passes (rev-vdW-DF2 was 29% off, and misses). The 20 prefactors of desorption were 1.5 decades off, mostly too high, which only just passes, but is no better than guessing one value for all. The 16 free-energy barriers to a first reaction on metals were 26% off, mostly too low, which misses (rev-vdW-DF2 was 26% off, mostly too low, and misses). The 14 free-energy barriers to a layer's decomposition on metals were 51% off, mostly too high, which misses, and is no better than guessing one value for all (rev-vdW-DF2 was 50% off, and misses). The worst was four times too high, in a perfect layer that left its fragments no free site, and 3 more layers gave no value. The 10 chances that a precursor reacts at a collision were 4.2 decades off, too high in 8, which misses, and is no better than guessing one value for all (rev-vdW-DF2 was 4.0 decades off, too high in 8, and misses). About half of those references are our estimates from the dose that saturates a face, whereas the calculation is for its best site. The 12 chances that H₂ or CH₄ reacts at a collision with a metal were 1.6 decades off, too high in 12, which passes (rev-vdW-DF2 was 1.0 decades off, too high in 10, and passes). The 43 full layers' densities were 27% off, which misses. On metals the outcome was right for 42 of 43 molecules that react on heating, and 18 of 27 that leave whole, which misses. Another 5 of its slowest cases hadn't ended. No rate was checked for a precursor of Mo, Ru or Hf, on a native oxide, or for any precursor on a layer.", "The layer is one packing in a small periodic cell, on an ideal slab, and a missing molecule repeats in every cell. A real layer has a range of gaps, and boundaries and dirt, and can spread aside to make room. A co-reactant can also change it, as by hydrolysing a silane's remaining ligands. So these numbers don't say whether a real film grows. No barrier in a layer has been checked against a measurement.", "Forty cases on layers were searched again, from another seed and with twice the effort. In r²SCAN+rVV10, 76 bound states moved by 0.06 eV on average (5% of the binding), and three were lower by 0.2 to 0.9 eV. 126 reactions' tops moved by 0.15 eV (13% of their mean distance from the gas's level): 12 were lower by 0.2 to 1.3 eV, and 14 higher by 0.2 to 1.0. So the fastest rate at 250 °C moved over a hundredfold on 17 of 75 faces. Both searches share their potentials and their rules for sites, and can miss the same path.", "Outside the rates, energies are electronic ones, extrapolated to no smearing, with no zero-point, thermal or entropy terms and no spin–orbit coupling. They hold for this slab and coverage, and the slab's size wasn't varied for this case.", "These are calculated steps on ideal slabs, and no forecast of whether or where a film grows, even where the methods agree. A rule that we built on such steps called 22 of 50 published cases of selective deposition rightly (44%), where always saying “no selectivity” gets 25.", "The Al₂O₃ slab isn't in its lowest form. The values here count from the slab as it was prepared, unless they say otherwise."], "doubts": ["This is one patch of 1.1 nm² of one glass, whose sites differ from each other and from other patches'."], "on_the_full_layer": {"the_layer_alone": {"room_above_the_roomiest_site_Å": 2.6, "gap_eV": {"r²SCAN+rVV10": 2.84, "HSE06-D3(BJ)": 3.72}, "band_edges_from_the_vacuum_eV": {"r²SCAN+rVV10": {"highest_filled": -4.69, "lowest_empty": -1.85}, "HSE06-D3(BJ)": {"highest_filled": -5.14, "lowest_empty": -1.42}}, "dipole_e_Å": 0.87}, "binding": {"value": {"quantity": "adsorption energy of the whole precursor, which is negative where it binds", "eV": {"r²SCAN+rVV10": -1.62, "HSE06-D3(BJ)": -1.57, "optB88-vdW": -1.74, "rev-vdW-DF2": -1.43, "ωB97M-V": -1.66}, "agreement": "The slab's 5 methods with dispersion agree on the sign, and span 0.31 eV, or 19% of r²SCAN+rVV10's value."}, "held_by": "bonding of its Al to an inhibitor's O", "shortest_distances_Å": {"its Al to an inhibitor's O": 1.87}, "height_of_its_Al_above_the_undisturbed_layer's_highest_heavy_atom_Å": 0.0, "bader_charge_of_the_bound_molecule_e": 0.04}, "reactions": [{"sort": "exchange of its OiPr with the face's O–H", "equation": "O–H* + AlMe₂(OiPr) → O–AlMe₂* + iPrOH"}, {"sort": "exchange of its Me with the face's O–H", "equation": "O–H* + AlMe₂(OiPr) → O–AlMe(OiPr)* + CH₄"}, {"sort": "an attack at the O that anchors the inhibitor, with a ligand going to the face's Al", "equation": "[C₅H₇O₂]* + AlMe₂(OiPr) → Me* + [C₅H₇O₂]AlMe(OiPr)*", "outcome": "DFT converged a saddle.", "doubts": ["Its way in between the inhibitors wasn't followed all the way from the gas, and may have a higher point.", "Some of these results are doubtful; see the notes after them."], "values": [{"quantity": "energy of the saddle, from the layer and the gas apart", "eV": {"r²SCAN+rVV10": 0.65, "HSE06-D3(BJ)": 0.79, "optB88-vdW": 0.57, "rev-vdW-DF2": 0.84, "ωB97M-V": 0.55}, "agreement": "The slab's 5 methods with dispersion agree on the sign, and span 0.29 eV, or 45% of r²SCAN+rVV10's value."}, {"quantity": "barrier, from the bound precursor to the saddle", "eV": {"r²SCAN+rVV10": 2.28, "HSE06-D3(BJ)": 2.37, "optB88-vdW": 2.3, "rev-vdW-DF2": 2.28, "ωB97M-V": 2.22}, "agreement": "The slab's 5 methods with dispersion span 0.15 eV, or 7% of r²SCAN+rVV10's value."}, {"quantity": "reaction energy with all the products on the surface, from the layer and the gas apart", "eV": {"r²SCAN+rVV10": -2.33, "HSE06-D3(BJ)": -2.44, "optB88-vdW": -2.53, "rev-vdW-DF2": -2.27, "ωB97M-V": -2.36}, "agreement": "The slab's 5 methods with dispersion agree on the sign, and span 0.26 eV, or 11% of r²SCAN+rVV10's value."}], "states": [{"state": "the reaction's top", "energy_eV": 0.65, "lengths_Å": {"Al160–O148": 2.16, "C161–Al83": 2.39, "Al160–C161": 2.08, "O148–Al83": 2.04}, "height_of_its_Al_above_the_undisturbed_layer's_highest_heavy_atom_Å": -1.1, "other_changes_among_the_surface's_own_bonds": "Al83–O152 parted", "bonded_neighbours_Å": {"Al83": "O99 1.78, O76 1.82, O86 1.85, O148 2.04, C161 2.39", "O148": "C147 1.31, Al83 2.04, Al160 2.16", "Al160": "O172 1.77, O152 1.91, O148 2.16, C165 2.00, C161 2.08", "C161": "H163 1.09, H162 1.09, H164 1.10, Al160 2.08, Al83 2.39"}, "bader_charges_e": {"Al83": 2.58, "O148": -1.4, "Al160": 2.5, "C161": -0.81}, "gap_eV": {"r²SCAN+rVV10": 2.56, "HSE06-D3(BJ)": 3.56}, "dipole_e_Å": 0.21}, {"state": "the products on the surface", "energy_eV": -2.33, "lengths_Å": {"Al160–O148": 1.82, "C161–Al83": 1.96, "Al160–C161": 4.42, "O148–Al83": 5.18}, "height_of_its_Al_above_the_undisturbed_layer's_highest_heavy_atom_Å": 0.9, "other_changes_among_the_surface's_own_bonds": "Al83–O152 parted", "bonded_neighbours_Å": {"Al83": "O86 1.81, O76 1.82, O99 1.82, C161 1.96", "O148": "C147 1.28, Al160 1.82", "Al160": "O172 1.72, O148 1.82, O152 1.82, C165 1.94", "C161": "H164 1.09, H163 1.10, H162 1.10, Al83 1.96"}, "bader_charges_e": {"Al83": 2.52, "O148": -1.36, "Al160": 2.53, "C161": -0.71}, "gap_eV": {"r²SCAN+rVV10": 2.79, "HSE06-D3(BJ)": 3.59}, "dipole_e_Å": 0.58}], "notes_on_the_results": {"doubts": ["Its saddle wasn't followed down to the reactants and the products.", "Its product is a neutral AlC₉H₁₇O₃ with no bond to the face or the layer, which could desorb. That wasn't calculated, so its rate isn't that of anything's staying, and leaves out any escape before that product falls back."]}}], "not_searched": ["The clean face's reaction AlMe₂(OiPr) → AlC₅H₁₃O(H)*, with what it took from the face in brackets wasn't searched here."], "rates": {"celsius": [150, 250, 350], "gas_pressure_Pa": 10, "log10_collisions_with_a_site_per_second": [4.4, 4.3, 4.3], "the_whole_molecule": {"vibrations": "estimated", "entropy_of_adsorption_J_per_mol_K_at_250_C_and_1_bar": -243, "desorption": {"log10_prefactor_per_second_at_250_C": 20.8, "arrhenius_activation_energy_eV_at_250_C": {"r²SCAN+rVV10": 1.5, "rev-vdW-DF2": 1.31, "optB88-vdW": 1.61, "HSE06-D3(BJ)": 1.45, "ωB97M-V": 1.54}, "log10_rate_constant_per_second": {"r²SCAN+rVV10": [2.9, 6.4, 8.7], "rev-vdW-DF2": [5.2, 8.2, 10.2], "optB88-vdW": [1.6, 5.3, 7.8], "HSE06-D3(BJ)": [3.6, 6.9, 9.1], "ωB97M-V": [2.5, 6.0, 8.4], "spread": [3.6, 2.9, 2.4]}}, "log10_share_of_sites_taken_if_it_did_not_react": {"r²SCAN+rVV10": [0.0, -2.1, -4.4], "rev-vdW-DF2": [-0.9, -3.9, -5.9], "optB88-vdW": [0.0, -1.0, -3.5], "HSE06-D3(BJ)": [-0.1, -2.5, -4.8], "ωB97M-V": [0.0, -1.7, -4.1], "spread": [0.9, 2.9, 2.4]}}, "reactions": [{"equation": "O–H* + AlMe₂(OiPr) → O–AlMe₂* + iPrOH"}, {"equation": "O–H* + AlMe₂(OiPr) → O–AlMe(OiPr)* + CH₄"}, {"equation": "[C₅H₇O₂]* + AlMe₂(OiPr) → Me* + [C₅H₇O₂]AlMe(OiPr)*, where the inhibitor's group is in square brackets", "vibrations": "estimated", "over_its_transition_state_from_the_bound_molecule": {"log10_prefactor_per_second_at_250_C": 11.0, "log10_rate_constant_per_second": {"r²SCAN+rVV10": [-16.0, -10.9, -7.4], "rev-vdW-DF2": [-16.0, -10.9, -7.4], "optB88-vdW": [-16.3, -11.1, -7.6], "HSE06-D3(BJ)": [-17.1, -11.7, -8.1], "ωB97M-V": [-15.3, -10.3, -6.9], "spread": [1.8, 1.4, 1.2]}}, "log10_rate_per_site_per_second_if_it_were_the_only_reaction": {"r²SCAN+rVV10": [-16.0, -12.9, -11.7], "rev-vdW-DF2": [-16.9, -14.8, -13.3], "optB88-vdW": [-16.3, -12.1, -11.1], "HSE06-D3(BJ)": [-17.2, -14.3, -12.9], "ωB97M-V": [-15.3, -12.0, -10.9], "spread": [1.9, 2.8, 2.4]}}]}}, "on_the_layer_with_one_molecule_missing": {"the_layer_alone": {"room_above_the_roomiest_site_Å": 3.0, "gap_eV": {"r²SCAN+rVV10": 3.04, "HSE06-D3(BJ)": 4.13}, "band_edges_from_the_vacuum_eV": {"r²SCAN+rVV10": {"highest_filled": -4.82, "lowest_empty": -1.78}, "HSE06-D3(BJ)": {"highest_filled": -5.51, "lowest_empty": -1.37}}, "dipole_e_Å": 0.96}, "binding": {"value": {"quantity": "adsorption energy of the whole precursor, which is negative where it binds", "eV": {"r²SCAN+rVV10": -1.47, "HSE06-D3(BJ)": -1.34, "optB88-vdW": -1.44, "rev-vdW-DF2": -1.09, "ωB97M-V": -1.58}, "agreement": "The slab's 5 methods with dispersion agree on the sign, and span 0.49 eV, or 33% of r²SCAN+rVV10's value."}, "held_by": "bonding of its Al to the face's O", "shortest_distances_Å": {"its Al to the face's O": 1.85}, "height_of_its_Al_above_the_undisturbed_layer's_highest_heavy_atom_Å": -2.0, "bader_charge_of_the_bound_molecule_e": 0.03, "notes_on_the_results": {"doubts": ["The precursor binds less strongly here than on the full layer. That layer's pose was tried here too, less the missing molecule, and did worse than there."]}}, "reactions": [{"sort": "exchange of its OiPr with the face's O–H", "equation": "O–H* + AlMe₂(OiPr) → O–AlMe₂* + iPrOH"}, {"sort": "exchange of its Me with the face's O–H", "equation": "O–H* + AlMe₂(OiPr) → O–AlMe(OiPr)* + CH₄", "outcome": "DFT converged a saddle, which in the learned potential leads from the whole precursor to the products. On the way in between the inhibitors, the potential found no hump that lay above both its own top of the reaction and a level 1.1 eV under the gas.", "values": [{"quantity": "energy of the saddle, from the layer and the gas apart", "eV": {"r²SCAN+rVV10": -0.5, "HSE06-D3(BJ)": -0.31, "optB88-vdW": -0.45, "rev-vdW-DF2": -0.16, "ωB97M-V": -0.41}, "agreement": "The slab's 5 methods with dispersion agree on the sign, and span 0.34 eV, or 68% of r²SCAN+rVV10's value."}, {"quantity": "barrier, from the bound precursor to the saddle", "eV": {"r²SCAN+rVV10": 0.98, "HSE06-D3(BJ)": 1.03, "optB88-vdW": 0.98, "rev-vdW-DF2": 0.93, "ωB97M-V": 1.17}, "agreement": "The slab's 5 methods with dispersion span 0.24 eV, or 24% of r²SCAN+rVV10's value."}, {"quantity": "that top less the same reaction's on the clean face, each from its own reactants apart, in its own cell and at its own best site, which needn't be the same one", "eV": {"r²SCAN+rVV10": 1.4, "HSE06-D3(BJ)": 1.57, "optB88-vdW": 1.37, "rev-vdW-DF2": 1.44, "ωB97M-V": 1.33}, "agreement": "The slab's 5 methods with dispersion agree on the sign, and span 0.24 eV, or 17% of r²SCAN+rVV10's value."}, {"quantity": "reaction energy with all the products on the surface, from the layer and the gas apart", "eV": {"r²SCAN+rVV10": -1.6, "HSE06-D3(BJ)": -1.43, "optB88-vdW": -1.6, "rev-vdW-DF2": -1.25, "ωB97M-V": -1.69}, "agreement": "The slab's 5 methods with dispersion agree on the sign, and span 0.44 eV, or 27% of r²SCAN+rVV10's value."}, {"quantity": "reaction energy with its last product in the gas, from the layer and the gas apart", "eV": {"r²SCAN+rVV10": -1.54, "HSE06-D3(BJ)": -1.45, "optB88-vdW": -1.58, "rev-vdW-DF2": -1.32, "ωB97M-V": -1.57}, "agreement": "The slab's 5 methods with dispersion agree on the sign, and span 0.26 eV, or 17% of r²SCAN+rVV10's value."}], "states": [{"state": "the reaction's top", "energy_eV": -0.5, "lengths_Å": {"H104–C153": 1.41, "Al148–O103": 1.77, "O103–H104": 1.24, "Al148–C153": 2.15}, "height_of_its_Al_above_the_undisturbed_layer's_highest_heavy_atom_Å": -1.9, "bonded_neighbours_Å": {"O103": "H104 1.24, Al148 1.77, Al72 1.82", "H104": "O103 1.24, Al148 1.73", "Al148": "O160 1.72, O103 1.77, H104 1.73, C149 1.95, C153 2.15", "C153": "H155 1.09, H154 1.09, H156 1.10, Al148 2.15"}, "bader_charges_e": {"O103": -1.55, "H104": 0.42, "Al148": 2.5, "C153": -0.61}, "gap_eV": {"r²SCAN+rVV10": 3.23, "HSE06-D3(BJ)": 4.2}, "dipole_e_Å": 0.65}, {"state": "the products on the surface", "energy_eV": -1.6, "lengths_Å": {"H104–C153": 1.09, "Al148–O103": 1.66, "O103–H104": 2.61, "Al148–C153": 2.68}, "height_of_its_Al_above_the_undisturbed_layer's_highest_heavy_atom_Å": -2.0, "bonded_neighbours_Å": {"O103": "Al148 1.66, Al72 1.78", "H104": "C153 1.09", "Al148": "O103 1.66, O160 1.71, C149 1.95", "C153": "H155 1.09, H104 1.09, H154 1.09, H156 1.10"}, "bader_charges_e": {"O103": -1.67, "H104": 0.04, "Al148": 2.49, "C153": -0.07}, "gap_eV": {"r²SCAN+rVV10": 3.06, "HSE06-D3(BJ)": 4.25}, "dipole_e_Å": 0.91}, {"state": "the surface without what leaves", "energy_eV": -1.54, "lengths_Å": {"Al148–O103": 1.66}, "height_of_its_Al_above_the_undisturbed_layer's_highest_heavy_atom_Å": -2.2, "bonded_neighbours_Å": {"O103": "Al148 1.66, Al72 1.79", "Al148": "O103 1.66, O160 1.70, C149 1.93"}, "bader_charges_e": {"O103": -1.67, "Al148": 2.47}, "gap_eV": {"r²SCAN+rVV10": 3.08, "HSE06-D3(BJ)": 4.25}, "dipole_e_Å": 0.84}]}, {"sort": "an attack at the O that anchors the inhibitor, with a ligand going to the face's Al", "equation": "[C₅H₇O₂]* + AlMe₂(OiPr) → Me* + [C₅H₇O₂]AlMe(OiPr)*", "outcome": "DFT converged a saddle, which in the learned potential leads from the whole precursor to the products.", "doubts": ["Its way in between the inhibitors wasn't followed all the way from the gas, and may have a higher point."], "values": [{"quantity": "energy of the saddle, from the layer and the gas apart", "eV": {"r²SCAN+rVV10": -0.16, "HSE06-D3(BJ)": -0.02, "optB88-vdW": -0.17, "rev-vdW-DF2": 0.16, "ωB97M-V": -0.26}, "agreement": "The slab's 5 methods with dispersion disagree on the sign, and span 0.42 eV, or 263% of r²SCAN+rVV10's value."}, {"quantity": "barrier, from the bound precursor to the saddle", "eV": {"r²SCAN+rVV10": 1.31, "HSE06-D3(BJ)": 1.33, "optB88-vdW": 1.27, "rev-vdW-DF2": 1.26, "ωB97M-V": 1.32}, "agreement": "The slab's 5 methods with dispersion span 0.07 eV, or 5% of r²SCAN+rVV10's value."}, {"quantity": "reaction energy with all the products on the surface, from the layer and the gas apart", "eV": {"r²SCAN+rVV10": -0.92, "HSE06-D3(BJ)": -0.87, "optB88-vdW": -1.01, "rev-vdW-DF2": -0.67, "ωB97M-V": -0.97}, "agreement": "The slab's 5 methods with dispersion agree on the sign, and span 0.34 eV, or 37% of r²SCAN+rVV10's value."}], "states": [{"state": "the reaction's top", "energy_eV": -0.16, "lengths_Å": {"Al148–O140": 2.74, "C149–Al83": 2.64, "Al148–C149": 2.04, "O140–Al83": 1.85}, "height_of_its_Al_above_the_undisturbed_layer's_highest_heavy_atom_Å": -2.7, "other_changes_among_the_surface's_own_bonds": "Al55–O84 formed, and O76–Al83 parted", "bonded_neighbours_Å": {"Al83": "O86 1.78, O136 1.79, O99 1.79, O140 1.85", "O140": "C138 1.28, Al83 1.85", "Al148": "O160 1.76, O103 1.85, C153 1.98, C149 2.04", "C149": "H152 1.09, H150 1.10, H151 1.10, Al148 2.04"}, "bader_charges_e": {"Al83": 2.59, "O140": -1.37, "Al148": 2.49, "C149": -0.73}, "gap_eV": {"r²SCAN+rVV10": 2.37, "HSE06-D3(BJ)": 3.45}, "dipole_e_Å": 0.71}, {"state": "the products on the surface", "energy_eV": -0.92, "lengths_Å": {"Al148–O140": 1.84, "C149–Al83": 1.96, "Al148–C149": 3.51, "O140–Al83": 3.33}, "height_of_its_Al_above_the_undisturbed_layer's_highest_heavy_atom_Å": -1.7, "other_changes_among_the_surface's_own_bonds": "O76–Al83 parted", "bonded_neighbours_Å": {"Al83": "O136 1.76, O86 1.79, O99 1.80, C149 1.96", "O140": "C138 1.28, Al148 1.84", "Al148": "O160 1.75, O103 1.81, O140 1.84, C153 1.96", "C149": "H152 1.09, H150 1.09, H151 1.10, Al83 1.96"}, "bader_charges_e": {"Al83": 2.54, "O140": -1.36, "Al148": 2.52, "C149": -0.68}, "gap_eV": {"r²SCAN+rVV10": 2.41, "HSE06-D3(BJ)": 3.45}, "dipole_e_Å": 0.68}]}], "not_searched": ["The clean face's reaction AlMe₂(OiPr) → AlC₅H₁₃O(H)*, with what it took from the face in brackets wasn't searched here."], "rates": {"celsius": [150, 250, 350], "gas_pressure_Pa": 10, "log10_collisions_with_a_site_per_second": [4.4, 4.3, 4.3], "the_whole_molecule": {"vibrations": "estimated", "entropy_of_adsorption_J_per_mol_K_at_250_C_and_1_bar": -250, "desorption": {"log10_prefactor_per_second_at_250_C": 21.1, "arrhenius_activation_energy_eV_at_250_C": {"r²SCAN+rVV10": 1.35, "rev-vdW-DF2": 0.97, "optB88-vdW": 1.31, "HSE06-D3(BJ)": 1.22, "ωB97M-V": 1.45}, "log10_rate_constant_per_second": {"r²SCAN+rVV10": [5.1, 8.2, 10.2], "rev-vdW-DF2": [9.6, 11.8, "at once"], "optB88-vdW": [5.5, 8.5, 10.5], "HSE06-D3(BJ)": [6.6, 9.4, 11.3], "ωB97M-V": [3.8, 7.1, 9.4], "spread": [5.8, 4.7, null]}}, "log10_share_of_sites_taken_if_it_did_not_react": {"r²SCAN+rVV10": [-0.8, -3.8, -5.9], "rev-vdW-DF2": [-5.2, -7.5, -9.0], "optB88-vdW": [-1.2, -4.2, -6.2], "HSE06-D3(BJ)": [-2.3, -5.1, -7.0], "ωB97M-V": [-0.1, -2.8, -5.1], "spread": [5.1, 4.7, 3.9]}}, "reactions": [{"equation": "O–H* + AlMe₂(OiPr) → O–AlMe₂* + iPrOH"}, {"equation": "O–H* + AlMe₂(OiPr) → O–AlMe(OiPr)* + CH₄", "vibrations": "estimated", "over_its_transition_state_from_the_bound_molecule": {"log10_prefactor_per_second_at_250_C": 12.7, "log10_rate_constant_per_second": {"r²SCAN+rVV10": [2.4, 4.3, 5.7], "rev-vdW-DF2": [2.9, 4.8, 6.1], "optB88-vdW": [2.3, 4.3, 5.6], "HSE06-D3(BJ)": [1.8, 3.9, 5.3], "ωB97M-V": [0.1, 2.5, 4.1], "spread": [2.8, 2.3, 2.0]}}, "log10_rate_per_site_per_second_if_it_were_the_only_reaction": {"r²SCAN+rVV10": [1.6, 0.5, -0.3], "rev-vdW-DF2": [-2.3, -2.7, -2.9], "optB88-vdW": [1.2, 0.1, -0.6], "HSE06-D3(BJ)": [-0.5, -1.2, -1.7], "ωB97M-V": [0.0, -0.3, -1.0], "spread": [3.9, 3.2, 2.6]}}, {"equation": "[C₅H₇O₂]* + AlMe₂(OiPr) → Me* + [C₅H₇O₂]AlMe(OiPr)*, where the inhibitor's group is in square brackets", "note": "By r²SCAN+rVV10 at 150 °C its product mostly falls back, so its rate rests on the assumed further step, and would be higher if that is quicker.", "vibrations": "estimated", "over_its_transition_state_from_the_bound_molecule": {"log10_prefactor_per_second_at_250_C": 11.7, "log10_rate_constant_per_second": {"r²SCAN+rVV10": [-3.8, -0.8, 1.2], "rev-vdW-DF2": [-3.2, -0.3, 1.6], "optB88-vdW": [-3.3, -0.4, 1.5], "HSE06-D3(BJ)": [-3.9, -1.0, 1.1], "ωB97M-V": [-3.8, -0.9, 1.2], "spread": [0.7, 0.7, 0.5]}}, "log10_rate_per_site_per_second_if_it_were_the_only_reaction": {"r²SCAN+rVV10": [-8.0, -9.8, -11.0], "rev-vdW-DF2": [-10.9, -12.2, -13.1], "optB88-vdW": [-6.8, -8.9, -10.3], "HSE06-D3(BJ)": [-8.5, -10.3, -11.4], "ωB97M-V": [-8.0, -9.3, -10.6], "spread": [4.1, 3.3, 2.8]}}]}}, "run_times": ["annealing of the layer with the learned potential PET-MAD and D3(BJ), 2 runs (147 to 159 atoms): 314 to 582 s each on 16 vCPUs (AMD EPYC, Intel Xeon).", "search for the precursor's poses on the layer with the learned potential PET-MAD and D3(BJ), 2 runs (167 to 179 atoms): 1,093 to 1,137 s each on 16 vCPUs (AMD EPYC, Intel Xeon).", "search for the precursor's reaction in the layer with the learned potential PET-MAD and D3(BJ), 6 runs (167 to 179 atoms): 2,272 to 5,214 s each on 16 vCPUs (AMD EPYC, Intel Xeon).", "r²SCAN+rVV10 relaxation of a molecule in the DFT code, with the learned potential PET-MAD choosing the steps, 3 runs (5 to 20 atoms): 23 to 69 s each on 8 vCPUs (AMD EPYC, Intel Xeon).", "r²SCAN+rVV10 single point of a molecule in the DFT code, with a search for lower electronic states, 3 runs (5 to 20 atoms): 23 to 40 s each on 8 vCPUs (AMD EPYC).", "r²SCAN+rVV10 relaxation, with the learned potential PET-MAD choosing the steps, 25 runs (147 to 179 atoms): 28 to 135 s each on 16 vCPUs (AMD EPYC, Intel Xeon).", "anneals by molecular dynamics, and relaxations with a learned potential, and not DFT, 10 runs (167 to 179 atoms): 135 to 242 s each on one shared H100.", "r²SCAN+rVV10 single point, with a search for lower electronic states, 22 runs (147 to 179 atoms): 42 to 163 s each on 16 vCPUs (AMD EPYC, Intel Xeon).", "r²SCAN+rVV10 search for a saddle in the DFT code, with the learned potential PET-MAD choosing the steps, 6 runs (167 to 179 atoms): 63 to 425 s each on 16 vCPUs (AMD EPYC, Intel Xeon).", "rev-vdW-DF2 single point, with a search for lower electronic states, 2 runs (147 to 159 atoms): 45 to 68 s each on 16 vCPUs (AMD EPYC).", "optB88-vdW single point, with a search for lower electronic states, 2 runs (147 to 159 atoms): 54 to 60 s each on 16 vCPUs (AMD EPYC).", "HSE06-D3(BJ) single point, with a search for lower electronic states, 2 runs (147 to 159 atoms): 13 to 14 s each on one H200.", "ωB97M-V single point, with a search for lower electronic states, 2 runs (147 to 159 atoms): 21 to 25 s each on one H200.", "rev-vdW-DF2 single point of a molecule in the DFT code, with a search for lower electronic states, 3 runs (5 to 20 atoms): 16 to 150 s each on 8 vCPUs (AMD EPYC, Intel Xeon).", "optB88-vdW single point of a molecule in the DFT code, with a search for lower electronic states, 3 runs (5 to 20 atoms): 17 to 40 s each on 8 vCPUs (AMD EPYC).", "HSE06-D3(BJ) single point of a molecule in the DFT code, with a search for lower electronic states (20 atoms): 12 s on one H100.", "ωB97M-V single point of a molecule in the DFT code, with a search for lower electronic states (20 atoms): 17 s on one H100.", "HSE06-D3(BJ) single point of a molecule in the DFT code, with a search for lower electronic states, 2 runs (5 to 12 atoms): 14 to 29 s each on 8 vCPUs (AMD EPYC).", "ωB97M-V single point of a molecule in the DFT code, with a search for lower electronic states, 2 runs (5 to 12 atoms): 60 to 65 s each on 8 vCPUs (AMD EPYC).", "rev-vdW-DF2 single points on 9 structures in the DFT code, with a search for lower electronic states (179 atoms): 431 s on 16 vCPUs (AMD EPYC).", "optB88-vdW single points on 9 structures in the DFT code, with a search for lower electronic states (179 atoms): 678 s on 16 vCPUs (Intel Xeon).", "HSE06-D3(BJ) single points on 9 structures in the DFT code, with a search for lower electronic states (179 atoms): 2,291 s on 16 vCPUs (AMD EPYC).", "ωB97M-V single points on 9 structures in the DFT code, with a search for lower electronic states (179 atoms): 6,246 s on 16 vCPUs (AMD EPYC).", "r²SCAN+rVV10 force constants by finite differences in the DFT code, 3 runs (159 to 179 atoms): 221 to 752 s each on 16 vCPUs (AMD EPYC).", "r²SCAN+rVV10 force constants by finite differences in the DFT code (20 atoms): 1,429 s on 8 vCPUs (Intel Xeon).", "r²SCAN+rVV10 held relaxation, with the learned potential PET-MAD choosing the steps, 3 runs (167 atoms): 59 to 128 s each on 16 vCPUs (AMD EPYC, Intel Xeon).", "rev-vdW-DF2 single points on 10 structures in the DFT code, with a search for lower electronic states (167 atoms): 326 s on 16 vCPUs (AMD EPYC).", "optB88-vdW single points on 10 structures in the DFT code, with a search for lower electronic states (167 atoms): 368 s on 16 vCPUs (AMD EPYC).", "HSE06-D3(BJ) single points on 10 structures in the DFT code, with a search for lower electronic states (167 atoms): 1,788 s on 16 vCPUs (AMD EPYC).", "ωB97M-V single points on 10 structures in the DFT code, with a search for lower electronic states (167 atoms): 18,818 s on 16 vCPUs (Intel Xeon)."]}